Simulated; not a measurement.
{"case": "Na as an interstitial at the interface of Si₀.₅Ge₀.₅ on Si(110)", "method": "The results below are calculated by density functional theory, and not measured. Each follows the name of its functional. The learned potential PET-MAD relaxed 162 starting structures. From its lowest, the roomiest holes and displacements of the best, r²SCAN in our DFT code (PAW, 500 eV, Gaussian smearing of 0.1 eV) relaxed 29 to 0.02 eV/Å on a shifted 3×3 k-mesh, and gave the listed sites' values on 7×7. The cell keeps the clean superlattice's size. HSE06, also in our DFT code, ran on the whole cell at r²SCAN's structures. Its value is its difference from r²SCAN on 2×2, added to r²SCAN's. Taking that on 2×2 with another shift instead moves the energies and shifts that are given by up to 0.01 eV. Band edges are the bulk crystal's in the same functional, placed in the cell by the potential at its atoms. For the lower density, only each region's lowest site, and any undistorted rival of a distorted one, were relaxed again by r²SCAN in a wider cell, with spin where they had it and values on 3×4. The meshes leave a change of under about 0.03 eV between the densities unresolved. A site has spin only where a moment is given. Nothing has spin–orbit coupling.", "check_against_measurements": "Eight partition energies, of B, P and As between Si or Ge and SiGe and of Be and Zn at junctions on GaAs and InP, were compared with values worked out from measured concentrations, after scaling to the measured alloy where that differed. r²SCAN had the preferred side right in all eight and missed them by 0.05 eV (root mean square), and HSE06 by 0.07 eV, against 0.12 eV for guessing no preference. Arsenic was tested only against Ge, and the values on Si are means over two ordered alloys, of which that with 25% Ge gave P no preference. No measurement tested the segregation energies to the interface itself, the shifts, the offsets, any interstitial, any other dopant or host, or any other sort of junction.", "numerical_checks": "In 13 cases at such junctions, r²SCAN single points in VASP came within 0.02 eV of our DFT code's for one segregation energy each and any shift, and a finer k-mesh moved those by up to 0.02 eV. A longer search found no lower site for that energy. In eight more, with Li, Na, Cu, Br, Tl, Pb, Sc and Cd, r²SCAN in VASP came within 0.03 eV.", "limits": "This is one ordered interface at 0 K, with one dopant atom in each cell. It has no steps, dislocations, vacancies, clusters or second phases, which can dominate a real sample, and nothing tests whether so much of the dopant would dissolve.", "interface": "Calculated figures here are r²SCAN's, unless another method is named. The cell is a coherent (110) superlattice of 27 Å of Si and 28 Å of Si₀.₅Ge₀.₅, in the diamond structure, at r²SCAN's lattice constant of Si (a = 5.444 Å). The Si₀.₅Ge₀.₅ is compressed by 1.9% in the plane. The Si₀.₅Ge₀.₅ is an ordered stand-in for the random alloy, in which every atom has two Ge and two Si neighbours. The atoms and the period were relaxed in r²SCAN from the ideal lattice's sites. No intermixed or stepped interface was tried, and there are no dislocations.", "definitions": "The segregation energy is that of the cell with Na on the lowest site found at the interface, less that with it on the lowest found in one side's interior, both as an interstitial. It is negative where the dopant prefers the interface, which reaches from about 3.9 Å under the boundary to 3.9 Å over it. The boundary is the height at which Si, below, meets Si₀.₅Ge₀.₅. The energies in sites count from that lowest site at the interface. Every cell is neutral and has one dopant, so in an interior too the dopants form a sheet. Its carriers can pass to the other side, 1 to 2 nm away, so that reference isn't a bulk crystal's at a set Fermi level. The shift is the rise that the dopant gives to the bands of Si₀.₅Ge₀.₅ against those of Si, from the electrostatic potential at each side's deep atoms, followed along its slope to the boundary. Only one of the cell's two interfaces is doped. An offset is the edge of Si₀.₅Ge₀.₅ less that of Si. Na was also tried in place of Ge or Si, with DFT only where the potential put that near the lowest. Sites that replace different atoms are compared at the chemical potentials that the crystals Si and SiGe set.", "warnings": ["The alloy is one ordered arrangement. In r²SCAN two such alloys on Si departed from a steady trend with Ge by about 0.1 eV in the conduction offset and 0.06 eV in donors' energies, so smaller values needn't have a random alloy's sign."], "dopant_density_in_1e14_per_cm2": 1.19, "segregation_energy_eV": {"from the interior of Si": {"r2SCAN": -0.27, "HSE06": -0.26}, "from the interior of Si₀.₅Ge₀.₅": {"r2SCAN": 0.0, "HSE06": 0.01}}, "band_offset_shift_eV": {"r2SCAN": null, "HSE06": null}, "lowest_site_at_the_interface": {"relaxed_in": "r2SCAN", "place": "the interface", "sort": "as an interstitial", "height_over_the_boundary_A": 2.9, "neighbours": "6 Ge at 2.53 to 2.83 Å and 4 Si at 2.54 to 2.83 Å"}, "partition_energy_eV": {"inside Si₀.₅Ge₀.₅ less inside Si": {"r2SCAN": -0.27, "HSE06": -0.27}}, "band_offsets_eV": {"r2SCAN": {"clean": {"valence": 0.4, "conduction": -0.02}}, "HSE06": {"clean": {"valence": 0.43, "conduction": -0.05}}}, "at_a_lower_density_in_r2SCAN": {"dopant_density_in_1e14_per_cm2": 0.6, "segregation_energy_eV": {"from the interior of Si": -0.31, "from the interior of Si₀.₅Ge₀.₅": 0.02}, "band_offset_shift_eV": null, "neighbours_at_the_interface": "6 Ge at 2.53 to 2.83 Å and 4 Si at 2.54 to 2.83 Å"}, "sites": [{"relaxed_in": "r2SCAN", "place": "the interior of Si", "sort": "as an interstitial", "height_over_the_boundary_A": -14.4, "neighbours": "10 Si at 2.51 to 2.78 Å", "counts_as_the_interface": false, "energy_eV": {"r2SCAN": 0.27, "HSE06": 0.26}}, {"relaxed_in": "r2SCAN", "place": "the interface", "sort": "as an interstitial", "height_over_the_boundary_A": -0.9, "neighbours": "2 Ge at 2.52 to 2.78 Å and 8 Si at 2.52 to 2.81 Å", "counts_as_the_interface": true, "energy_eV": {"r2SCAN": 0.21}, "band_offset_shift_eV": {"r2SCAN": null}}, {"relaxed_in": "r2SCAN", "place": "the interface", "sort": "as an interstitial", "height_over_the_boundary_A": 1.0, "neighbours": "5 Ge at 2.53 to 2.82 Å and 5 Si at 2.54 to 2.84 Å", "counts_as_the_interface": true, "energy_eV": {"r2SCAN": 0.03, "HSE06": 0.03}, "band_offset_shift_eV": {"r2SCAN": null, "HSE06": null}}, {"relaxed_in": "r2SCAN", "place": "the interface", "sort": "as an interstitial", "height_over_the_boundary_A": 2.9, "neighbours": "6 Ge at 2.53 to 2.83 Å and 4 Si at 2.54 to 2.83 Å", "counts_as_the_interface": true, "energy_eV": {"r2SCAN": 0.0, "HSE06": 0.0}, "band_offset_shift_eV": {"r2SCAN": null, "HSE06": null}}, {"relaxed_in": "r2SCAN", "place": "the interface", "sort": "as an interstitial", "height_over_the_boundary_A": 3.0, "neighbours": "4 Ge at 2.52 to 2.81 Å and 6 Si at 2.53 to 2.83 Å", "counts_as_the_interface": true, "energy_eV": {"r2SCAN": 0.15}, "band_offset_shift_eV": {"r2SCAN": null}}, {"relaxed_in": "r2SCAN", "place": "the interior of Si₀.₅Ge₀.₅", "sort": "as an interstitial", "height_over_the_boundary_A": 14.8, "neighbours": "6 Ge at 2.53 to 2.83 Å and 4 Si at 2.54 to 2.82 Å", "counts_as_the_interface": false, "energy_eV": {"r2SCAN": 0.0, "HSE06": -0.01}}], "change_in_an_electrons_potential_energy": {"about": "In r²SCAN, with the dopant on that lowest site: the median over the other atoms in slices of 4 Å, against the deep atoms of Si.", "height_over_the_boundary_A": [-25, -21, -17, -13, -10, -6, -2, 2, 6, 10, 14, 18, 22, 26], "eV": [0.02, 0.02, 0.02, 0.01, -0.02, -0.09, -0.21, -0.39, -0.32, -0.17, -0.09, -0.04, -0.01, 0.0]}, "why_null": ["For r²SCAN's shift, HSE06's shift, the lower density's shift and a shift in sites: the doped cell has a partly filled band or bent bands, so that the shift depends on where it's read."], "structures": {"about": "Cartesian positions in Å, both relaxed in r²SCAN. The doped one has the lowest site at the interface, and began from PET-MAD's relaxed structure. Atoms count from 1.", "cell": [[9.4299, 0.0, 0.0], [3.1433, 8.8906, 0.0], [0.0, 0.0, 54.6687]], "boundary_z": 26.69, "clean": ["Si -0.005 0.027 0.717", "Si 6.281 4.472 0.716", "Si 7.075 6.684 0.699", "Si 0.789 2.239 0.699", "Si 7.074 -0.026 0.715", "Si 3.931 4.419 0.716", "Si 3.139 2.206 0.699", "Si 9.425 6.651 0.699", "Si 3.927 7.781 2.624", "Si 7.071 3.336 2.623", "Si 6.283 7.784 2.625", "Si 9.427 3.339 2.625", "Si 6.286 1.110 2.623", "Si 3.143 5.555 2.623", "Si 3.930 1.107 2.626", "Si 10.217 5.553 2.626", "Si 3.141 2.226 4.546", "Si 9.428 6.671 4.546", "Si 7.071 6.665 4.545", "Si 0.784 2.220 4.545", "Si 7.072 0.003 4.551", "Si 3.928 4.448 4.551", "Si -0.001 -0.003 4.551", "Si 6.285 4.442 4.551", "Si 3.927 1.112 6.471", "Si 10.214 5.557 6.471", "Si 6.286 7.778 6.470", "Si 9.429 3.333 6.471", "Si 3.928 7.778 6.476", "Si 7.072 3.333 6.476", "Si 6.284 1.112 6.475", "Si 3.141 5.557 6.475", "Si -0.002 0.000 8.399", "Si 6.285 4.446 8.399", "Si 7.071 6.668 8.397", "Si 0.784 2.223 8.398", "Si 7.070 -0.001 8.399", "Si 3.927 4.445 8.399", "Si 3.141 2.222 8.397", "Si 9.428 6.667 8.398", "Si 3.927 7.779 10.324", "Si 7.070 3.335 10.324", "Si 6.284 7.779 10.323", "Si 9.428 3.334 10.323", "Si 6.285 1.111 10.324", "Si 3.142 5.556 10.324", "Si 3.927 1.111 10.323", "Si 10.214 5.556 10.323", "Si 3.141 2.222 12.249", "Si 9.427 6.668 12.248", "Si 7.070 6.668 12.249", "Si 0.783 2.223 12.249", "Si 7.070 0.000 12.249", "Si 3.926 4.445 12.250", "Si -0.002 0.000 12.249", "Si 6.284 4.445 12.250", "Si 3.927 1.112 14.175", "Si 10.213 5.557 14.175", "Si 6.284 7.780 14.175", "Si 9.428 3.334 14.175", "Si 3.927 7.779 14.174", "Si 7.070 3.334 14.174", "Si 6.285 1.111 14.174", "Si 3.141 5.557 14.175", "Si -0.002 0.000 16.099", "Si 6.284 4.445 16.099", "Si 7.070 6.668 16.100", "Si 0.784 2.223 16.100", "Si 7.071 0.000 16.099", "Si 3.927 4.446 16.100", "Si 3.141 2.223 16.100", "Si 9.428 6.668 16.100", "Si 3.928 7.780 18.024", "Si 7.071 3.335 18.024", "Si 6.285 7.779 18.025", "Si 9.429 3.334 18.026", "Si 6.284 1.112 18.024", "Si 3.141 5.557 18.025", "Si 3.927 1.112 18.025", "Si 10.214 5.557 18.026", "Si 3.142 2.222 19.952", "Si 9.428 6.667 19.952", "Si 7.070 6.670 19.952", "Si 0.784 2.225 19.953", "Si 7.071 -0.001 19.948", "Si 3.928 4.444 19.948", "Si -0.002 0.002 19.948", "Si 6.285 4.447 19.947", "Si 3.931 1.111 21.878", "Si 10.218 5.557 21.878", "Si 6.282 7.781 21.878", "Si 9.425 3.336 21.878", "Si 3.924 7.781 21.872", "Si 7.068 3.335 21.872", "Si 6.287 1.111 21.872", "Si 3.145 5.556 21.871", "Si -0.001 0.000 23.800", "Si 6.286 4.444 23.800", "Si 7.075 6.664 23.797", "Si 0.789 2.219 23.797", "Si 7.069 0.002 23.800", "Si 3.926 4.448 23.799", "Si 3.139 2.228 23.797", "Si 9.426 6.672 23.798", "Si 3.951 7.768 25.707", "Si 7.095 3.322 25.707", "Si 6.302 7.777 25.722", "Si 9.446 3.332 25.723", "Si 6.261 1.124 25.707", "Si 3.118 5.570 25.707", "Si 3.910 1.114 25.724", "Si 10.197 5.559 25.725", "Si 3.135 2.179 27.680", "Si 9.421 6.624 27.680", "Si 7.078 6.714 27.679", "Si 0.792 2.268 27.680", "Ge 7.046 -0.019 27.652", "Ge 3.903 4.426 27.652", "Ge 0.027 0.020 27.653", "Ge 6.314 4.465 27.653", "Si 3.910 1.106 29.634", "Si 10.197 5.550 29.634", "Si 6.304 7.786 29.634", "Si 9.448 3.340 29.634", "Ge 3.934 7.807 29.676", "Ge 7.077 3.361 29.676", "Ge 6.281 1.085 29.675", "Ge 3.138 5.530 29.675", "Si -0.010 -0.020 31.660", "Si 6.276 4.426 31.659", "Ge 7.048 6.665 31.608", "Ge 0.762 2.220 31.610", "Si 7.082 0.020 31.659", "Si 3.939 4.466 31.659", "Ge 3.168 2.227 31.609", "Ge 9.454 6.671 31.609", "Si 3.911 7.775 33.597", "Si 7.055 3.330 33.596", "Ge 6.280 7.756 33.635", "Ge 9.424 3.311 33.637", "Si 6.305 1.117 33.596", "Si 3.161 5.562 33.596", "Ge 3.936 1.135 33.636", "Ge 10.222 5.581 33.636", "Si 3.133 2.206 35.616", "Si 9.420 6.652 35.617", "Si 7.083 6.686 35.616", "Si 0.796 2.240 35.617", "Ge 7.048 0.000 35.573", "Ge 3.906 4.445 35.572", "Ge 0.024 0.000 35.573", "Ge 6.311 4.446 35.573", "Si 3.911 1.108 37.553", "Si 10.198 5.553 37.553", "Si 6.305 7.785 37.554", "Si 9.449 3.340 37.554", "Ge 3.936 7.802 37.600", "Ge 7.080 3.358 37.599", "Ge 6.280 1.089 37.600", "Ge 3.137 5.533 37.599", "Si -0.010 -0.015 39.578", "Si 6.277 4.431 39.577", "Ge 7.048 6.670 39.532", "Ge 0.762 2.225 39.533", "Si 7.083 0.016 39.578", "Si 3.940 4.462 39.578", "Ge 3.167 2.223 39.532", "Ge 9.453 6.668 39.531", "Si 3.911 7.776 41.514", "Si 7.054 3.331 41.514", "Ge 6.280 7.758 41.561", "Ge 9.423 3.313 41.561", "Si 6.305 1.116 41.515", "Si 3.162 5.562 41.514", "Ge 3.937 1.135 41.560", "Ge 10.223 5.581 41.559", "Si 3.133 2.208 43.538", "Si 9.419 6.652 43.538", "Si 7.083 6.684 43.539", "Si 0.796 2.239 43.538", "Ge 7.048 0.001 43.494", "Ge 3.905 4.447 43.493", "Ge 0.024 0.000 43.492", "Ge 6.310 4.445 43.492", "Si 3.909 1.107 45.475", "Si 10.197 5.552 45.475", "Si 6.306 7.783 45.476", "Si 9.450 3.338 45.477", "Ge 3.938 7.803 45.519", "Ge 7.081 3.358 45.519", "Ge 6.278 1.091 45.519", "Ge 3.135 5.535 45.519", "Si -0.011 -0.015 47.496", "Si 6.276 4.430 47.496", "Ge 7.049 6.669 47.456", "Ge 0.761 2.224 47.457", "Si 7.082 0.015 47.495", "Si 3.939 4.460 47.495", "Ge 3.167 2.221 47.456", "Ge 9.455 6.666 47.455", "Si 3.907 7.776 49.432", "Si 7.051 3.331 49.432", "Ge 6.276 7.758 49.482", "Ge 9.419 3.314 49.483", "Si 6.309 1.114 49.433", "Si 3.166 5.559 49.433", "Ge 3.941 1.134 49.483", "Ge 10.228 5.580 49.483", "Si 3.131 2.207 51.458", "Si 9.417 6.652 51.458", "Si 7.083 6.683 51.457", "Si 0.797 2.238 51.458", "Ge 7.046 0.003 51.416", "Ge 3.902 4.449 51.417", "Ge 0.027 -0.004 51.415", "Ge 6.313 4.441 51.415", "Si 3.885 1.119 53.412", "Si 10.172 5.564 53.412", "Si 6.331 7.771 53.412", "Si 9.474 3.326 53.412", "Ge 3.956 7.799 53.439", "Ge 7.099 3.354 53.439", "Ge 6.260 1.093 53.438", "Ge 3.116 5.539 53.439"], "doped": ["Si -0.008 0.024 0.708", "Si 6.278 4.470 0.708", "Si 7.072 6.682 0.692", "Si 0.786 2.236 0.692", "Si 7.072 -0.030 0.708", "Si 3.929 4.416 0.708", "Si 3.135 2.204 0.691", "Si 9.422 6.649 0.691", "Si 3.924 7.779 2.612", "Si 7.067 3.333 2.612", "Si 6.279 7.782 2.615", "Si 9.422 3.337 2.614", "Si 6.283 1.108 2.612", "Si 3.139 5.553 2.612", "Si 3.928 1.104 2.615", "Si 10.214 5.550 2.615", "Si 3.139 2.225 4.530", "Si 9.425 6.670 4.531", "Si 7.069 6.662 4.530", "Si 0.782 2.217 4.530", "Si 7.069 0.001 4.536", "Si 3.926 4.446 4.536", "Si -0.005 -0.004 4.536", "Si 6.282 4.441 4.536", "Si 3.926 1.110 6.452", "Si 10.212 5.555 6.452", "Si 6.284 7.778 6.452", "Si 9.427 3.332 6.452", "Si 3.927 7.776 6.457", "Si 7.070 3.331 6.457", "Si 6.282 1.111 6.457", "Si 3.139 5.556 6.457", "Si -0.002 0.000 8.377", "Si 6.284 4.445 8.376", "Si 7.071 6.667 8.375", "Si 0.784 2.221 8.375", "Si 7.071 -0.003 8.376", "Si 3.927 4.443 8.376", "Si 3.141 2.221 8.375", "Si 9.427 6.666 8.375", "Si 3.928 7.778 10.297", "Si 7.072 3.333 10.297", "Si 6.285 7.779 10.296", "Si 9.428 3.334 10.297", "Si 6.285 1.111 10.297", "Si 3.142 5.556 10.297", "Si 3.928 1.110 10.296", "Si 10.215 5.555 10.297", "Si 3.143 2.223 12.218", "Si 9.429 6.668 12.218", "Si 7.073 6.667 12.218", "Si 0.786 2.221 12.218", "Si 7.073 -0.001 12.218", "Si 3.929 4.444 12.218", "Si -0.001 0.000 12.219", "Si 6.286 4.445 12.217", "Si 3.930 1.111 14.139", "Si 10.217 5.556 14.140", "Si 6.287 7.780 14.139", "Si 9.430 3.334 14.140", "Si 3.930 7.779 14.140", "Si 7.074 3.333 14.138", "Si 6.287 1.112 14.139", "Si 3.144 5.557 14.139", "Si 0.001 0.001 16.061", "Si 6.288 4.447 16.058", "Si 7.075 6.668 16.060", "Si 0.788 2.222 16.061", "Si 7.074 -0.001 16.060", "Si 3.931 4.445 16.059", "Si 3.144 2.224 16.061", "Si 9.431 6.669 16.061", "Si 3.933 7.779 17.982", "Si 7.076 3.333 17.976", "Si 6.289 7.781 17.982", "Si 9.433 3.335 17.982", "Si 6.288 1.112 17.981", "Si 3.144 5.558 17.980", "Si 3.932 1.111 17.982", "Si 10.218 5.556 17.983", "Si 3.146 2.223 19.905", "Si 9.432 6.669 19.905", "Si 7.075 6.669 19.904", "Si 0.789 2.222 19.905", "Si 7.077 -0.002 19.900", "Si 3.933 4.444 19.898", "Si 0.002 0.001 19.901", "Si 6.288 4.448 19.892", "Si 3.937 1.110 21.826", "Si 10.221 5.554 21.826", "Si 6.285 7.783 21.825", "Si 9.430 3.336 21.826", "Si 3.929 7.781 21.825", "Si 7.074 3.333 21.809", "Si 6.292 1.110 21.820", "Si 3.146 5.558 21.818", "Si 0.000 0.003 23.749", "Si 6.284 4.452 23.722", "Si 7.078 6.667 23.741", "Si 0.799 2.217 23.739", "Si 7.072 -0.006 23.743", "Si 3.925 4.450 23.744", "Si 3.146 2.229 23.742", "Si 9.427 6.669 23.741", "Si 3.945 7.777 25.658", "Si 7.126 3.280 25.575", "Si 6.292 7.785 25.660", "Si 9.468 3.328 25.667", "Si 6.259 1.104 25.651", "Si 3.113 5.584 25.642", "Si 3.911 1.117 25.671", "Si 10.195 5.561 25.671", "Si 3.129 2.184 27.624", "Si 9.413 6.631 27.623", "Si 7.084 6.748 27.615", "Si 0.790 2.276 27.641", "Ge 7.042 -0.015 27.609", "Ge 3.872 4.431 27.581", "Ge 0.023 0.029 27.608", "Ge 6.369 4.403 27.502", "Si 3.928 1.214 29.616", "Si 10.069 5.565 29.616", "Si 6.341 7.921 29.617", "Si 9.467 3.318 29.618", "Ge 3.900 7.852 29.662", "Ge 7.114 3.304 29.664", "Ge 6.288 1.052 29.659", "Ge 2.973 5.537 29.669", "Si -0.020 -0.013 31.671", "Si 6.309 4.368 31.763", "Ge 7.048 6.696 31.651", "Ge 0.755 2.224 31.617", "Si 7.076 0.026 31.668", "Si 3.906 4.470 31.702", "Ge 3.161 2.231 31.635", "Ge 9.448 6.678 31.635", "Si 3.896 7.786 33.612", "Si 7.073 3.295 33.683", "Ge 6.262 7.765 33.677", "Ge 9.439 3.307 33.660", "Si 6.302 1.095 33.619", "Si 3.156 5.573 33.633", "Ge 3.936 1.137 33.661", "Ge 10.218 5.582 33.662", "Si 3.133 2.205 35.642", "Si 9.414 6.645 35.644", "Si 7.080 6.688 35.646", "Si 0.800 2.239 35.644", "Ge 7.043 -0.009 35.601", "Ge 3.898 4.445 35.603", "Ge 0.020 0.003 35.596", "Ge 6.305 4.451 35.621", "Si 3.908 1.107 37.577", "Si 10.192 5.550 37.578", "Si 6.302 7.784 37.580", "Si 9.449 3.336 37.578", "Ge 3.934 7.802 37.621", "Ge 7.081 3.353 37.636", "Ge 6.274 1.087 37.624", "Ge 3.130 5.535 37.628", "Si -0.013 -0.018 39.597", "Si 6.273 4.428 39.606", "Ge 7.045 6.666 39.556", "Ge 0.760 2.220 39.554", "Si 7.081 0.015 39.599", "Si 3.937 4.461 39.601", "Ge 3.165 2.223 39.554", "Ge 9.451 6.668 39.554", "Si 3.907 7.774 41.532", "Si 7.051 3.328 41.537", "Ge 6.275 7.756 41.579", "Ge 9.419 3.310 41.578", "Si 6.303 1.114 41.532", "Si 3.159 5.560 41.534", "Ge 3.935 1.131 41.578", "Ge 10.221 5.576 41.578", "Si 3.130 2.204 43.553", "Si 9.417 6.649 43.553", "Si 7.081 6.683 43.553", "Si 0.795 2.238 43.552", "Ge 7.046 -0.003 43.507", "Ge 3.903 4.443 43.508", "Ge 0.021 0.000 43.507", "Ge 6.308 4.445 43.511", "Si 3.907 1.105 45.487", "Si 10.193 5.551 45.487", "Si 6.304 7.782 45.487", "Si 9.447 3.336 45.487", "Ge 3.936 7.798 45.529", "Ge 7.080 3.353 45.531", "Ge 6.274 1.087 45.529", "Ge 3.131 5.533 45.530", "Si -0.013 -0.018 47.502", "Si 6.273 4.428 47.503", "Ge 7.046 6.666 47.464", "Ge 0.760 2.220 47.463", "Si 7.081 0.014 47.502", "Si 3.938 4.459 47.503", "Ge 3.165 2.221 47.464", "Ge 9.451 6.666 47.464", "Si 3.904 7.774 49.436", "Si 7.047 3.329 49.437", "Ge 6.271 7.756 49.486", "Ge 9.415 3.310 49.486", "Si 6.306 1.112 49.436", "Si 3.163 5.558 49.436", "Ge 3.939 1.129 49.486", "Ge 10.225 5.575 49.486", "Si 3.128 2.205 51.457", "Si 9.415 6.650 51.457", "Si 7.081 6.681 51.458", "Si 0.795 2.236 51.457", "Ge 7.043 0.000 51.416", "Ge 3.899 4.446 51.416", "Ge 0.024 -0.005 51.416", "Ge 6.310 4.440 51.417", "Si 3.881 1.116 53.408", "Si 10.168 5.561 53.408", "Si 6.327 7.770 53.408", "Si 9.470 3.324 53.408", "Ge 3.953 7.795 53.435", "Ge 7.096 3.349 53.435", "Ge 6.255 1.090 53.434", "Ge 3.112 5.536 53.435", "Na 5.503 5.522 29.618"]}, "run_times": ["r²SCAN relaxation in our DFT code, 24 runs (224 to 225 atoms): 163 to 620 s each on 16 vCPUs (AMD EPYC, Intel Xeon).", "search of the dopant's sites with the learned potential PET-MAD (224 atoms): 902 s on 16 vCPUs (AMD EPYC).", "r²SCAN relaxation in our DFT code, 10 runs (225 to 449 atoms): 225 to 659 s each on 32 vCPUs (AMD EPYC).", "r²SCAN single point in our DFT code, 16 runs (224 to 449 atoms): 223 to 801 s each on 32 vCPUs (AMD EPYC).", "HSE06 single point in our DFT code, 10 runs (224 to 225 atoms): 135 to 177 s each on 32 vCPUs (AMD EPYC, Intel Xeon).", "r²SCAN single point in our DFT code, 10 runs (224 to 225 atoms): 54 to 99 s each on 16 vCPUs (AMD EPYC).", "r²SCAN band edges of a bulk crystal in our DFT code, 4 runs (2 to 8 atoms): 4 to 18 s each on 16 vCPUs (AMD EPYC).", "HSE06 band edges of a bulk crystal in our DFT code, 2 runs (2 to 8 atoms): 6 to 24 s each on 16 vCPUs (AMD EPYC)."]}